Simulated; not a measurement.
{"formula": "Ba3Ga2N4", "space_group": "C2/c", "property": "orbital make-up of the electronic states", "method": {"name": "r²SCAN, with Löwdin's projections of the states", "program": "our DFT code", "known_error": "In our tests on 61 crystals, our DFT code and VASP agreed within 0.05 eV on a centre and 1 point on a share nine times in ten, but another choice of orbitals often changes a share by 10 to 60% of itself, and typically moves a centre by 0.1 eV, or by 0.3 for an early metal's d and 0.7 for a metal's p."}, "notes": ["Our DFT code projects the states on free atoms' orbitals, made orthogonal by Löwdin's method, and our own script averages over energy, so counts and shares are approximate.", "A shell's centre is the mean energy of the middle 80% of its filled states, over all its element's atoms, and its marks are the means around their 10% and 90% points. Its count includes its share of the bonds, so a formally empty shell has one too.", "What a shell has below the lowest energy that is counted, as in the 2s bands of N, O and F, is left out, so its count can be short.", "Energies are from the valence-band top, and states are counted down to −12 eV, or −17 for Ba 5p and Ga 4s. A shell may have gaps between its marks, so its centre is a mean and needn't be a level. Weight in a distant band can pull a mark far out, and the centre too.", "The shares of the highest filled and the lowest empty state are means over any states that are degenerate with them. Those within 0.3 eV can differ, since a flatter band nearby can outweigh that state.", "The rest of the states lies in shells that aren't named, such as most elements' outer s, or in no orbital, as between the atoms. Most metals' empty p shells aren't projected on, so their neighbours' counts and shares take in part of that weight.", "The empty d shell of Ba is projected on for the shares, and not for the counts.", "The d shell of Ba is wide enough to take in part of the neighbours' states, so its weight in the filled states can be too high.", "These states are calculated without spin–orbit coupling, which would split Ba 5p.", "The remaining notes are on the crystal's structure and ground state.", "The gap in r²SCAN is typically 20 to 30% too narrow, by our tests."], "caution": "The crystal's structure or ground state is in some doubt; see the notes after the results.", "structure": {"cell": {"a": 12.019, "b": 9.069, "c": 5.94, "beta": 92.98}, "sites": [["Ba", "4e", 0, 0.1056, 0.25], ["Ba", "8f", 0.1267, 0.3654, 0.5727], ["Ga", "8f", 0.2081, 0.1181, 0.9289], ["N", "8f", 0.134, 0.3064, 0.0257], ["N", "8f", 0.1751, 0.0653, 0.6054]], "relaxed_in": "r²SCAN", "starting_structure": "a calculated one from the Alexandria database"}, "values": {"filled_shells": {"Ba 5p": {"electrons_per_atom": 5.9, "centre_eV": -12.43, "lower_mark_eV": -13.9, "upper_mark_eV": -11.0}, "Ga 4s": {"electrons_per_atom": 0.9, "centre_eV": -7.35, "lower_mark_eV": -15.2, "upper_mark_eV": -3.7}, "Ga 4p": {"electrons_per_atom": 1.1, "centre_eV": -2.96, "lower_mark_eV": -9.2, "upper_mark_eV": -1.3}, "N 2p": {"electrons_per_atom": 4.5, "centre_eV": -1.56, "lower_mark_eV": -4.2, "upper_mark_eV": -0.3}}, "shares_within_0.3_eV_of_the_valence_band_top_percent": {"N 2p": 87, "Ba 5d": 5, "Ga 4p": 1, "the rest": 7}, "shares_within_0.3_eV_of_the_conduction_band_bottom_percent": {"Ba 5d": 80, "N 2p": 12, "Ga 4p": 1, "the rest": 6}, "shares_of_the_highest_filled_state_percent": {"N 2p": 90, "Ba 5d": 3, "the rest": 7}, "shares_of_the_lowest_empty_state_percent": {"Ba 5d": 81, "N 2p": 9, "Ga 4p": 2, "the rest": 8}}, "ground_state": {"method": "r²SCAN", "program": "our DFT code", "energy_above_hull_meV_per_atom": 65, "magnetic_order": "none"}, "notes_on_the_results": {"notes": ["The highest energy at which Ba 5p holds most of the states is −10.76 eV, and the next band begins 4.40 eV above that.", "The remaining notes are on the crystal's structure and ground state.", "The crystal lies 65 meV per atom above another structure of this formula, a measured one (COD 1005032) in space group Pnna."]}, "run_times": {"this_property": ["Our DFT code, r²SCAN single point with density of states, 2 runs (18 atoms, 80 k-points, 640-point k-mesh for the density of states): 37 to 45 s each on 16 vCPUs (AMD EPYC).", "Of these, the runs added for the analysis of the shells (methods run: r²SCAN) used 9.9 vCPU-minutes.", "Of these, the runs added for the analysis of the band edges (methods run: r²SCAN) used 12 vCPU-minutes.", "A calculation may also rest on runs that weren't added for it."]}}